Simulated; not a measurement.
{"formula": "Mg5PdGa4", "space_group": "P4/mmm", "property": "Bader charges", "method": {"name": "r²SCAN, with Bader's analysis of the density", "program": "our DFT code", "known_error": "In our tests on over 100 crystals, our DFT code's and VASP's mean charges of an element differed by 0.01 e in the median, and by about 0.3 e at most, in perchlorates, where our DFT code's match a calculation with all the electrons."}, "notes": ["Sites are numbered by element in the order of the structure's list, and are given only where an element's atoms differ by 0.05 e or more.", "A Bader charge is not an oxidation state: in a salt it's usually smaller, and in an alloy it also counts how the atoms share the space.", "Our own script averages the atoms' charges, and gives any maximum of the density on a bond between two like atoms of a non-metal or metalloid to those atoms.", "Electrons between the atoms, as in an electride, count as an atom's unless the density has a maximum there."], "values": {"mean_charges_e": {"Mg": 1.56, "Pd": -1.86, "Ga": -1.48}, "charges_of_unlike_sites_e": {"Ga1": -1.54, "Ga2": -1.42}, "mean_basin_volumes_Å3": {"Mg": 6.3, "Pd": 28.2, "Ga": 30.0}}, "structure": {"cell": {"a": 3.246, "c": 17.068}, "sites": [["Mg", "1a", 0, 0, 0], ["Mg", "2g", 0, 0, 0.2093], ["Mg", "2g", 0, 0, 0.4126], ["Pd", "1d", 0.5, 0.5, 0.5], ["Ga", "2h", 0.5, 0.5, 0.105], ["Ga", "2h", 0.5, 0.5, 0.3124]], "relaxed_in": "r²SCAN", "starting_structure": "a calculated one from the Alexandria database"}, "ground_state": {"method": "r²SCAN", "program": "our DFT code", "energy_above_hull_meV_per_atom": 55, "magnetic_order": "none"}, "run_times": {"this_property": ["Our DFT code, r²SCAN single point with Bader charges (10 atoms, 484 k-points): 17 s on 4 vCPUs (AMD EPYC)."]}}